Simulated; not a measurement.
{"formula": "Y4C3", "space_group": "I-43d", "property": "core-level shift in X-ray photoemission", "of": {"line": "C 1s", "reference": "graphite, in space group 194"}, "method": {"name": "r²SCAN without spin–orbit coupling, with a core electron taken out of one atom in a supercell of 56 atoms, and the valence electrons relaxed (ΔSCF). Our own script subtracts the reference crystal's result", "program": "VASP 6.6.1, with our DFT code and pydefect 0.10.1 for a charged supercell's images", "known_error": "In our tests on 31 lines of mostly covalent crystals with a gap and no oxygen or halogen, it missed the measured shifts by 0.3 eV on average, usually too high, and by about 0.9 in diamond, AlN and ZnS, while in ionic oxides most shifts were about 1 eV too high."}, "notes": ["The hole leaves the supercell charged. The screening part includes a correction of +0.15 eV for its periodic images, with the electrons' permittivity of 13.8 that our DFT code gives in r²SCAN.", "Counted from the valence band's top, as the known error's measurements of such crystals are too, a shift tells as much of that top as of the atom's charge. Counted from the Fermi level, as most spectra are, the line would lie higher by up to that top's real distance from the conduction band. The top is r²SCAN's, whose error differs between kinds of state, so a small shift between two crystals with unlike tops may be the functional's.", "A positive shift is a higher binding energy than the reference's. The initial-state part is from the level's depth in the ground state, and the screening part is positive where the hole is screened less well than in the reference. Satellites, vibrations and surfaces are left out.", "The level's depth is from the crystal's own cell, and the screening part from two runs of the supercell with the same settings, with the hole and without. There the hole's atom is a species of its own, and the others may have softer PAW files.", "The reference was calculated at its measured structure.", "The remaining notes are on the crystal's structure and ground state.", "In an intermetallic compound, boride, carbide or silicide of a transition metal, the gap in r²SCAN can be too wide as well as too narrow."], "values": {"binding_energy_from_the_valence_band_top_eV": 281.26, "binding_energy_shift_eV": -3.14, "initial_state_part_eV": -1.85, "screening_part_eV": -1.28, "counted_from": "the valence band's top", "reference_counted_from": "the Fermi level"}, "structure": {"cell": {"a": 7.879}, "sites": [["Y", "16c", 0.0447, 0.0447, 0.0447], ["C", "12a", 0.375, 0, 0.25]], "relaxed_in": "r²SCAN", "starting_structure": "a calculated one from the Alexandria database"}, "ground_state": {"method": "r²SCAN", "program": "our DFT code", "energy_above_hull_meV_per_atom": 52, "magnetic_order": "none"}, "run_times": {"this_property": ["Our DFT code, r²SCAN DFPT permittivity and Born charges with their ground state (14 atoms, 5×5×5 k-mesh, 7×7×7 k-mesh for the density and further k-points of its own for the field's response): 30 s on 16 vCPUs (AMD EPYC).", "pydefect, image-charge correction: 2 s on 4 vCPUs (AMD EPYC).", "Its runs, timed or not, include those on its reference."]}}